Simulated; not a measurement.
{"subject": "A step of wet etching: the Si–N bond of Si(NHSiH₃)₂(NH₂)–NHSiH₃, attacked in water by H₃O⁺ (hydrolysis), with 3 further water molecules", "context": "The cluster is a free molecule that stands for one site of silicon nitride, with no lattice to hold it. The etchant is met in acid baths. Clusters and etchants are crossed systematically, so this needn't be a workable etch, and one step's rate isn't a film's etch rate.", "cluster_smiles": "N[Si:1](N[SiH3])(N[SiH3])[NH:2][SiH3]", "etchant_smiles": "[OH3+:3]", "numbered_atoms": "1 is the centre, 2 leaves it, and 3 or an atom like it attacks. Protons on N, O, S and halogens are free to move, so the names are of the starting forms.", "total_charge": 1, "method": {"search": "A learned potential (OrbMol-v2), with a correction for the solvent that we fitted to DFT, searched at random for the complexes, intermediates and saddles, with protons passing directly or by way of the other molecules. It kept only paths on which the named etchant breaks the named bond, though a water may bind the centre too, and which leave the cluster's other bonds whole. So an attack by another of the molecules, on another bond or on a capping group may be faster. Most of that search ran on a quicker network that we taught to copy the potential, which then refined the lowest. All structures are closed shells, so no path by way of radicals, or of the solid's own electrons and holes, was searched.", "structures_and_vibrations": "B3LYP-D4 in PySCF, in a C-PCM continuum of water with SMD's radii (but at least 2 Å for metals), then converged the lowest candidates, followed each saddle downhill to both its ends by relaxations in short steps, and gave the vibrations, by differences of its forces. Its basis is def2-SVP on H to F, and def2-TZVP on heavier atoms without the main groups' f functions, with diffuse functions on N, chalcogens and halogens. Every structure, vibration and energy here is from DFT or beyond. ", "energies": "Final energies are single points by PySCF, in the def2-TZVPD basis with density fitting, in SMD's continuum of water at 25 °C, with SMD18's radii for Br and I and at least 2 Å for each metal. Elements past Kr have def2's scalar-relativistic core potentials, and there is no other relativity, no spin–orbit coupling and no counterpoise correction. The second continuum is C-PCM, with 1.2 times the van der Waals radii (1.32 Å for H, and at least 2.4 Å for metals) and no surface tensions. The values in a vacuum are on the same structures. There most ions with two or more negative charges don't bind their last electrons, which only the basis holds in. CCSD(T) is a composite estimate of its basis limit in a vacuum, with ωB97M-V's solvation energy added: Hartree–Fock in quadruple zeta, MP2's correlation extrapolated from triple and quadruple zeta (both by PySCF), and Psi4's DLPNO-CCSD(T) less its local MP2 in triple zeta, with its normal cut-offs, but for a tight one on pairs and looser ones on triples. The bases are jun-cc-pV(n+d)Z for H, B to F and Al to Cl, cc-pwCVnZ for the d block, and aug-cc-pwCVnZ less its highest diffuse shell for the heavier p block, with core potentials from Cu on. The d block's outer cores and the heavier p block's d shells are correlated, and other cores are frozen. On 14 small reactions of ours, the local approximation was 0.014 eV (0.6% of their mean size) from canonical CCSD(T) on average, and at most 0.04 eV (3%), and bound every complex a little too weakly.", "charges_and_bond_orders": "Charges, Wiberg's bond orders (both in intrinsic atomic orbitals) and frontier levels are ωB97M-V's in SMD. Atoms are numbered by their lines in that point's own structure, and angles are in degrees.", "free_energies": "A free energy adds to each method's energy the zero-point and thermal terms of a rigid rotor and harmonic oscillator, with Grimme's free-rotor entropy for soft modes, at 1 mol/L. Each state is the lowest arrangement that was found for it, with no symmetry number or entropy of conformers, so values are for one bond. Changes of conformer and of hydrogen bonds, the moves of protons away from an intermediate's centre or within the reactants' and products' complexes, and a metal's uptake of water are all taken to be fast.", "barriers_and_rates": "The barrier is the largest rise in free energy along the path, from the separate reactants, their complex, or any intermediate that is reached before that rise's top. B3LYP-D4, with estimated thermal terms, judges which minima off the path are so reached. But where such a minimum seemed deep enough to raise the barrier, and its way in lay within about 30 kJ/mol of that top, ωB97M-V at 25 °C settles it for all methods. Every method's barrier is along the path that is lowest by ωB97M-V, which needn't be its own lowest. Rates are Eyring's, with no tunnelling or recrossing. The continuum is that of pure water at 25 °C at every temperature, which is a rough stand-in for a hot or concentrated bath, and its own entropy is counted in the energy. Bringing molecules together costs a gas's entropy here, so a barrier from the separate reactants probably grows too fast with temperature, by roughly 15 kJ/mol in 100 K, and these rates give no reliable activation energy."}, "known_errors": "These calculations missed their check against measurements, in every method. On 31 measured rates of molecules in water, ωB97M-V's barriers are 13 kJ/mol (17%) off on average, which is over a hundredfold in rate. It orders 49 of 53 clearly different pairs of molecules' rates rightly, but its differences are about as far off as the measured ones are large. Against 19 etch rates of Si, Ge and their compounds, each taken as one site's barrier, it's 27 kJ/mol (30%) off, and orders only 16 of 21 clear pairs rightly, so it doesn't predict selectivities. Its 22 activation energies are 30 kJ/mol (51%) too low on average. No molecule tested an oxidation, fluoride's attack on Si, or any bond of Si or Ge but Si–O, and nothing tested HfO₂, ZrO₂, a low-k film or any III–V compound but AlN. For Si–N bonds, ωB97M-V's barriers are 38 kJ/mol (40%) too low on average against six etch rates of silicon nitride, and they wrongly make it faster than silica in dilute HF. Water's own path also runs in such a bath, so a barrier above water's doesn't mean that this etchant slows the step. In our own tests, three new searches in place of the one, with an earlier and less thorough way of following them up, moved 102 barriers by 4 kJ/mol (6%) on average, 13 of them by over 10, and by at most 26. Converging and vibrating the structures again in a triple-zeta basis on every atom moved 21 smaller cases' barriers by 1.2 kJ/mol (1.4%) on average, and by at most 4. The forces leave out the grid's response. Adding it, on a finer grid, moved 34 structures' free energies by 0.3 kJ/mol on average (0.4% of a typical barrier), and by at most 3.", "separate_reactants": {"about": "The zero of every level is the cluster alone at 1 mol/L, and the etchant together with its waters at 1 mol/L, each in the continuum.", "cluster": {"centre": "Si2", "centre's_charge": 1.76, "centre's_neighbours": [{"atoms": "Si2–N7", "group": "NH(Si), which leaves", "length_ang": 1.724, "bond_order": 0.75, "charge": -1.2, "hydrogen_bonds_accepted": 0}, {"atoms": "Si2–N1", "group": "NH₂", "length_ang": 1.716, "bond_order": 0.82, "charge": -1.05, "hydrogen_bonds_accepted": 0, "angle_from_the_leaving_atom": 110}, {"atoms": "Si2–N3", "group": "NH(Si)", "length_ang": 1.729, "bond_order": 0.73, "charge": -1.2, "hydrogen_bonds_accepted": 0, "angle_from_the_leaving_atom": 106}, {"atoms": "Si2–N5", "group": "NH(Si)", "length_ang": 1.72, "bond_order": 0.76, "charge": -1.19, "hydrogen_bonds_accepted": 0, "angle_from_the_leaving_atom": 109}], "highest_filled_eV": -9.426, "lowest_empty_eV": 0.859}, "etchant_with_its_waters": {"molecules": "H₃O⁺ + 3 H₂O", "highest_filled_eV": -12.24, "imaginary_modes_counted_as_real_per_cm": ["30i"]}}, "mechanism": "associative: the centre takes a new group, and the bond breaks afterwards", "lowest_path_found": [{"point": "the reactants' complex", "molecules": "Si₄H₁₅N₄⁺ + 4 H₂O", "free_energy_at_25_C_kJ_per_mol": {"ωB97M-V": -14.8, "PBE0-D3(BJ)": -20.1, "r²SCAN-D4": -16.6, "LC-ωPBE-D3(BJ)": -14.4, "ωB97M-V in C-PCM": -21.8}, "energy_without_thermal_terms_by_ωB97M-V_kJ_per_mol": -83.7, "centre": "Si2", "centre's_charge": 1.77, "centre's_neighbours": [{"atoms": "Si2–N7", "group": "NH(Si), which leaves", "length_ang": 1.694, "bond_order": 0.83, "charge": -1.19, "hydrogen_bonds_accepted": 0}, {"atoms": "Si2–N1", "group": "NH₃", "length_ang": 1.85, "bond_order": 0.54, "charge": -0.79, "hydrogen_bonds_accepted": 0, "angle_from_the_leaving_atom": 106}, {"atoms": "Si2–N3", "group": "NH(Si)", "length_ang": 1.693, "bond_order": 0.84, "charge": -1.19, "hydrogen_bonds_accepted": 0, "angle_from_the_leaving_atom": 113}, {"atoms": "Si2–N5", "group": "NH(Si)", "length_ang": 1.701, "bond_order": 0.82, "charge": -1.18, "hydrogen_bonds_accepted": 0, "angle_from_the_leaving_atom": 113}], "imaginary_modes_counted_as_real_per_cm": ["19i"]}, {"point": "held point 1", "what": "No lower saddle was found for this part, in which Si2–O10 forms. In its place this is the structure relaxed with Si2–O10 held apart, from which DFT falls to the bonded side when it's let go.", "force_left_on_that_bond_eV_per_ang": 0.07, "free_energy_at_25_C_kJ_per_mol": {"ωB97M-V": 15.1, "PBE0-D3(BJ)": 17.4, "r²SCAN-D4": 18.0, "LC-ωPBE-D3(BJ)": 14.8, "ωB97M-V in C-PCM": 14.1}, "energy_without_thermal_terms_by_ωB97M-V_kJ_per_mol": -53.5, "centre": "Si2", "centre's_charge": 1.77, "centre's_neighbours": [{"atoms": "Si2–N7", "group": "NH(Si), which leaves", "length_ang": 1.698, "bond_order": 0.82, "charge": -1.18, "hydrogen_bonds_accepted": 0}, {"atoms": "Si2–N1", "group": "NH₃", "length_ang": 1.866, "bond_order": 0.54, "charge": -0.78, "hydrogen_bonds_accepted": 0, "angle_from_the_leaving_atom": 101}, {"atoms": "Si2–N3", "group": "NH(Si)", "length_ang": 1.71, "bond_order": 0.81, "charge": -1.18, "hydrogen_bonds_accepted": 1, "angle_from_the_leaving_atom": 120}, {"atoms": "Si2–N5", "group": "NH(Si)", "length_ang": 1.69, "bond_order": 0.86, "charge": -1.17, "hydrogen_bonds_accepted": 0, "angle_from_the_leaving_atom": 113}, {"atoms": "Si2–O10", "group": "OH₂", "length_ang": 3.368, "bond_order": 0, "charge": -0.8, "hydrogen_bonds_accepted": 0, "angle_from_the_leaving_atom": 84}], "other_imaginary_modes_counted_as_real_per_cm": ["17i", "14i"]}, {"point": "intermediate 1", "what": "an adduct", "molecules": "Si₄H₁₇N₄O⁺ + 3 H₂O", "free_energy_at_25_C_kJ_per_mol": {"ωB97M-V": 0.2, "PBE0-D3(BJ)": 0.1, "r²SCAN-D4": -1.5, "LC-ωPBE-D3(BJ)": -2.5, "ωB97M-V in C-PCM": 1.7}, "energy_without_thermal_terms_by_ωB97M-V_kJ_per_mol": -82.0, "centre": "Si2", "centre's_charge": 1.71, "centre's_neighbours": [{"atoms": "Si2–N7", "group": "NH(Si), which leaves", "length_ang": 1.747, "bond_order": 0.76, "charge": -1.15, "hydrogen_bonds_accepted": 1}, {"atoms": "Si2–N1", "group": "NH₃", "length_ang": 1.992, "bond_order": 0.43, "charge": -0.76, "hydrogen_bonds_accepted": 0, "angle_from_the_leaving_atom": 90}, {"atoms": "Si2–N3", "group": "NH(Si)", "length_ang": 1.727, "bond_order": 0.79, "charge": -1.17, "hydrogen_bonds_accepted": 0, "angle_from_the_leaving_atom": 124}, {"atoms": "Si2–N5", "group": "NH(Si)", "length_ang": 1.735, "bond_order": 0.74, "charge": -1.19, "hydrogen_bonds_accepted": 0, "angle_from_the_leaving_atom": 118}, {"atoms": "Si2–O10", "group": "OH₂", "length_ang": 1.916, "bond_order": 0.39, "charge": -0.7, "hydrogen_bonds_accepted": 0, "angle_from_the_leaving_atom": 87}]}, {"point": "saddle 1", "what": "Between the two ends of its descents, H29 moves from O10 to O12.", "unstable_mode_per_cm": "486i", "that_mode_mostly_changes": ["O10–H29", "O12–H29"], "free_energy_at_25_C_kJ_per_mol": {"ωB97M-V": 12.6, "PBE0-D3(BJ)": 6.3, "r²SCAN-D4": 1.3, "LC-ωPBE-D3(BJ)": 8.2, "ωB97M-V in C-PCM": 14.6}, "energy_without_thermal_terms_by_ωB97M-V_kJ_per_mol": -66.1, "note": "By ωB97M-V, with the thermal terms, it lies under a neighbouring minimum, and so is no barrier from that side.", "centre": "Si2", "centre's_charge": 1.71, "centre's_neighbours": [{"atoms": "Si2–N7", "group": "NH(Si), which leaves", "length_ang": 1.758, "bond_order": 0.72, "charge": -1.16, "hydrogen_bonds_accepted": 1}, {"atoms": "Si2–N1", "group": "NH₃", "length_ang": 2.027, "bond_order": 0.42, "charge": -0.76, "hydrogen_bonds_accepted": 0, "angle_from_the_leaving_atom": 88}, {"atoms": "Si2–N3", "group": "NH(Si)", "length_ang": 1.736, "bond_order": 0.76, "charge": -1.18, "hydrogen_bonds_accepted": 0, "angle_from_the_leaving_atom": 120}, {"atoms": "Si2–N5", "group": "NH(Si)", "length_ang": 1.741, "bond_order": 0.76, "charge": -1.18, "hydrogen_bonds_accepted": 0, "angle_from_the_leaving_atom": 119}, {"atoms": "Si2–O10", "group": "OH", "length_ang": 1.835, "bond_order": 0.46, "charge": -0.76, "hydrogen_bonds_accepted": 1, "angle_from_the_leaving_atom": 92}], "other_changing_bonds": [{"atoms": "O10–H29", "length_ang": 1.231, "bond_order": 0.39}, {"atoms": "O12–H29", "length_ang": 1.185, "bond_order": 0.44}]}, {"point": "intermediate 2", "what": "an adduct", "molecules": "Si₄H₁₆N₄O + H₃O⁺ + 2 H₂O", "free_energy_at_25_C_kJ_per_mol": {"ωB97M-V": 17.9, "PBE0-D3(BJ)": 12.6, "r²SCAN-D4": 6.8, "LC-ωPBE-D3(BJ)": 16.2, "ωB97M-V in C-PCM": 23.7}, "energy_without_thermal_terms_by_ωB97M-V_kJ_per_mol": -74.2, "centre": "Si2", "centre's_charge": 1.71, "centre's_neighbours": [{"atoms": "Si2–N7", "group": "NH(Si), which leaves", "length_ang": 1.8, "bond_order": 0.66, "charge": -1.11, "hydrogen_bonds_accepted": 1}, {"atoms": "Si2–N1", "group": "NH₃", "length_ang": 2.081, "bond_order": 0.38, "charge": -0.77, "hydrogen_bonds_accepted": 0, "angle_from_the_leaving_atom": 86}, {"atoms": "Si2–N3", "group": "NH(Si)", "length_ang": 1.765, "bond_order": 0.72, "charge": -1.15, "hydrogen_bonds_accepted": 1, "angle_from_the_leaving_atom": 118}, {"atoms": "Si2–N5", "group": "NH(Si)", "length_ang": 1.735, "bond_order": 0.77, "charge": -1.17, "hydrogen_bonds_accepted": 0, "angle_from_the_leaving_atom": 120}, {"atoms": "Si2–O10", "group": "OH", "length_ang": 1.725, "bond_order": 0.59, "charge": -0.91, "hydrogen_bonds_accepted": 0, "angle_from_the_leaving_atom": 93}]}, {"point": "saddle 2", "what": "Between the two ends of its descents, H28 moves from O11 to O9 and H35 moves from O9 to N3.", "unstable_mode_per_cm": "500i", "that_mode_mostly_changes": ["O11–H28", "O9–H28"], "free_energy_at_25_C_kJ_per_mol": {"ωB97M-V": 16.4, "PBE0-D3(BJ)": 9.5, "r²SCAN-D4": 2.1, "LC-ωPBE-D3(BJ)": 13.0, "ωB97M-V in C-PCM": 19.5}, "energy_without_thermal_terms_by_ωB97M-V_kJ_per_mol": -66.9, "note": "By ωB97M-V, with the thermal terms, it lies under a neighbouring minimum, and so is no barrier from that side.", "centre": "Si2", "centre's_charge": 1.71, "centre's_neighbours": [{"atoms": "Si2–N7", "group": "NH(Si), which leaves", "length_ang": 1.74, "bond_order": 0.76, "charge": -1.17, "hydrogen_bonds_accepted": 0}, {"atoms": "Si2–N1", "group": "NH₃", "length_ang": 2.074, "bond_order": 0.39, "charge": -0.77, "hydrogen_bonds_accepted": 0, "angle_from_the_leaving_atom": 87}, {"atoms": "Si2–N3", "group": "NH(Si)", "length_ang": 1.78, "bond_order": 0.67, "charge": -1.14, "hydrogen_bonds_accepted": 1, "angle_from_the_leaving_atom": 119}, {"atoms": "Si2–N5", "group": "NH(Si)", "length_ang": 1.745, "bond_order": 0.76, "charge": -1.17, "hydrogen_bonds_accepted": 0, "angle_from_the_leaving_atom": 121}, {"atoms": "Si2–O10", "group": "OH", "length_ang": 1.761, "bond_order": 0.55, "charge": -0.86, "hydrogen_bonds_accepted": 1, "angle_from_the_leaving_atom": 95}], "other_changing_bonds": [{"atoms": "N3–H35", "length_ang": 1.67, "bond_order": 0.16}, {"atoms": "O9–H28", "length_ang": 1.186, "bond_order": 0.44}, {"atoms": "O9–H35", "length_ang": 1.028, "bond_order": 0.67}, {"atoms": "O11–H28", "length_ang": 1.231, "bond_order": 0.4}]}, {"point": "intermediate 3", "what": "an adduct", "molecules": "Si₄H₁₇N₄O⁺ + 3 H₂O", "free_energy_at_25_C_kJ_per_mol": {"PBE0-D3(BJ)": -18.5, "r²SCAN-D4": -19.7, "LC-ωPBE-D3(BJ)": -20.0, "ωB97M-V in C-PCM": -19.2}, "energy_without_thermal_terms_by_ωB97M-V_kJ_per_mol": -106.7, "note": "It's the same molecule as intermediate 4, but for its conformer and any protons away from the centre, with a like group named as the one that leaves. So no saddle need be crossed between them.", "centre": "Si2", "centre's_charge": 1.73, "centre's_neighbours": [{"atoms": "Si2–N7", "group": "NH(Si), which leaves", "length_ang": 1.754, "bond_order": 0.72, "charge": -1.17, "hydrogen_bonds_accepted": 1}, {"atoms": "Si2–N1", "group": "NH₃", "length_ang": 1.968, "bond_order": 0.46, "charge": -0.76, "hydrogen_bonds_accepted": 0, "angle_from_the_leaving_atom": 93}, {"atoms": "Si2–N3", "group": "NH₂(Si)", "length_ang": 2.037, "bond_order": 0.4, "charge": -0.93, "hydrogen_bonds_accepted": 0, "angle_from_the_leaving_atom": 91}, {"atoms": "Si2–N5", "group": "NH(Si)", "length_ang": 1.732, "bond_order": 0.77, "charge": -1.18, "hydrogen_bonds_accepted": 0, "angle_from_the_leaving_atom": 118}, {"atoms": "Si2–O11", "group": "OH", "length_ang": 1.652, "bond_order": 0.76, "charge": -0.91, "hydrogen_bonds_accepted": 0, "angle_from_the_leaving_atom": 119}], "imaginary_modes_counted_as_real_per_cm": ["23i"]}, {"point": "intermediate 4", "what": "an adduct", "molecules": "Si₄H₁₇N₄O⁺ + 3 H₂O", "free_energy_at_25_C_kJ_per_mol": {"ωB97M-V": -24.2, "PBE0-D3(BJ)": -22.8, "r²SCAN-D4": -25.8, "LC-ωPBE-D3(BJ)": -26.4, "ωB97M-V in C-PCM": -27.2}, "energy_without_thermal_terms_by_ωB97M-V_kJ_per_mol": -111.5, "note": "It's the same molecule as intermediate 3, but for its conformer and any protons away from the centre, with a like group named as the one that leaves. So no saddle need be crossed between them.", "centre": "Si2", "centre's_charge": 1.74, "centre's_neighbours": [{"atoms": "Si2–N7", "group": "NH₂(Si), which leaves", "length_ang": 2.036, "bond_order": 0.41, "charge": -0.93, "hydrogen_bonds_accepted": 0}, {"atoms": "Si2–N1", "group": "NH₃", "length_ang": 1.991, "bond_order": 0.43, "charge": -0.76, "hydrogen_bonds_accepted": 0, "angle_from_the_leaving_atom": 176}, {"atoms": "Si2–N3", "group": "NH(Si)", "length_ang": 1.724, "bond_order": 0.8, "charge": -1.17, "hydrogen_bonds_accepted": 0, "angle_from_the_leaving_atom": 90}, {"atoms": "Si2–N5", "group": "NH(Si)", "length_ang": 1.74, "bond_order": 0.71, "charge": -1.2, "hydrogen_bonds_accepted": 0, "angle_from_the_leaving_atom": 90}, {"atoms": "Si2–O9", "group": "OH", "length_ang": 1.656, "bond_order": 0.74, "charge": -0.89, "hydrogen_bonds_accepted": 1, "angle_from_the_leaving_atom": 90}]}, {"point": "saddle 3", "what": "Between the two ends of its descents, Si2–N7 breaks.", "unstable_mode_per_cm": "111i", "that_mode_mostly_changes": ["Si2–N7"], "free_energy_at_25_C_kJ_per_mol": {"ωB97M-V": -17.7, "PBE0-D3(BJ)": -13.6, "r²SCAN-D4": -18.4, "LC-ωPBE-D3(BJ)": -15.5, "ωB97M-V in C-PCM": -22.5}, "energy_without_thermal_terms_by_ωB97M-V_kJ_per_mol": -95.4, "centre": "Si2", "centre's_charge": 1.79, "centre's_neighbours": [{"atoms": "Si2–N7", "group": "NH₂(Si), which leaves", "length_ang": 2.6, "bond_order": 0.16, "charge": -0.99, "hydrogen_bonds_accepted": 0}, {"atoms": "Si2–N1", "group": "NH₃", "length_ang": 1.896, "bond_order": 0.5, "charge": -0.76, "hydrogen_bonds_accepted": 0, "angle_from_the_leaving_atom": 174}, {"atoms": "Si2–N3", "group": "NH(Si)", "length_ang": 1.704, "bond_order": 0.82, "charge": -1.18, "hydrogen_bonds_accepted": 0, "angle_from_the_leaving_atom": 82}, {"atoms": "Si2–N5", "group": "NH(Si)", "length_ang": 1.706, "bond_order": 0.77, "charge": -1.2, "hydrogen_bonds_accepted": 0, "angle_from_the_leaving_atom": 85}, {"atoms": "Si2–O9", "group": "OH", "length_ang": 1.629, "bond_order": 0.8, "charge": -0.88, "hydrogen_bonds_accepted": 1, "angle_from_the_leaving_atom": 82}]}, {"point": "the products' complex", "molecules": "Si₃H₁₄N₃O₂⁺ + SiH₅N + 2 H₂O", "free_energy_at_25_C_kJ_per_mol": {"ωB97M-V": -57.5, "PBE0-D3(BJ)": -55.1, "r²SCAN-D4": -63.0, "LC-ωPBE-D3(BJ)": -55.8, "ωB97M-V in C-PCM": -62.9}, "energy_without_thermal_terms_by_ωB97M-V_kJ_per_mol": -144.9, "centre": "Si2", "centre's_charge": 1.78, "centre's_neighbours": [{"atoms": "Si2–N7", "group": "NH₂(Si), which leaves", "length_ang": 4.061, "bond_order": 0, "charge": -1.0, "hydrogen_bonds_accepted": 1}, {"atoms": "Si2–N1", "group": "NH₃", "length_ang": 1.975, "bond_order": 0.44, "charge": -0.76, "hydrogen_bonds_accepted": 0}, {"atoms": "Si2–N3", "group": "NH₂(Si)", "length_ang": 1.982, "bond_order": 0.44, "charge": -0.93, "hydrogen_bonds_accepted": 0}, {"atoms": "Si2–N5", "group": "NH(Si)", "length_ang": 1.729, "bond_order": 0.77, "charge": -1.19, "hydrogen_bonds_accepted": 0}, {"atoms": "Si2–O10", "group": "OH", "length_ang": 1.675, "bond_order": 0.69, "charge": -0.88, "hydrogen_bonds_accepted": 1}, {"atoms": "Si2–O11", "group": "OH", "length_ang": 1.648, "bond_order": 0.76, "charge": -0.93, "hydrogen_bonds_accepted": 0}]}], "barrier": {"at_25_C_kJ_per_mol": {"ωB97M-V": 32.8, "PBE0-D3(BJ)": 37.5, "r²SCAN-D4": 34.6, "LC-ωPBE-D3(BJ)": 30.6, "ωB97M-V in C-PCM": 45.5}, "range_over_the_methods_kJ_per_mol": 14.9, "that_range_as_percent_of_ωB97M-V's_barrier": 45, "by_ωB97M-V_it_runs": "from the reactants' complex to intermediate 2", "its_parts_by_ωB97M-V_kJ_per_mol": {"energy_in_a_vacuum": 59.4, "the_continuum": -50.0, "zero_point_energy": 10.6, "thermal_enthalpy": -8.5, "minus_T_times_entropy": 21.2}, "the_same_rise_by_the_structures'_B3LYP-D4_kJ_per_mol": 50.1}, "rates": [{"celsius": 25, "barrier_by_ωB97M-V_kJ_per_mol": 32.8, "log10_of_the_rate_per_second_with_1_mol_per_L_of_etchant": {"ωB97M-V": 7.1, "PBE0-D3(BJ)": 6.2, "r²SCAN-D4": 6.7, "LC-ωPBE-D3(BJ)": 7.4, "ωB97M-V in C-PCM": 4.8}, "log10_of_the_dilute_rate_constant_from_the_separate_reactants_by_ωB97M-V_L_per_mol_s": 9.7}, {"celsius": 80, "barrier_by_ωB97M-V_kJ_per_mol": 35.5, "log10_of_the_rate_per_second_with_1_mol_per_L_of_etchant": {"ωB97M-V": 7.6, "PBE0-D3(BJ)": 7.3, "r²SCAN-D4": 7.8, "LC-ωPBE-D3(BJ)": 7.9, "ωB97M-V in C-PCM": 5.7}}, {"celsius": 160, "barrier_by_ωB97M-V_kJ_per_mol": 49.2, "log10_of_the_rate_per_second_with_1_mol_per_L_of_etchant": {"ωB97M-V": 7.0, "PBE0-D3(BJ)": 7.7, "r²SCAN-D4": 7.9, "LC-ωPBE-D3(BJ)": 7.2, "ωB97M-V in C-PCM": 6.3}}], "another_path": {"mechanism": "associative: the centre takes a new group, and the bond breaks afterwards", "points": ["the reactants' complex", "held point 1", "intermediate 1", "saddle 1", "intermediate 2", {"point": "saddle 4", "what": "Between the two ends of its descents, H31 moves from O11 to N7.", "unstable_mode_per_cm": "658i", "that_mode_mostly_changes": ["N7–H31", "O11–H31"], "free_energy_at_25_C_kJ_per_mol": {"ωB97M-V": 18.1, "PBE0-D3(BJ)": 8.9, "r²SCAN-D4": 3.2, "LC-ωPBE-D3(BJ)": 13.4, "ωB97M-V in C-PCM": 21.6}, "energy_without_thermal_terms_by_ωB97M-V_kJ_per_mol": -72.0, "centre": "Si2", "centre's_charge": 1.71, "centre's_neighbours": [{"atoms": "Si2–N7", "group": "NH(Si), which leaves", "length_ang": 1.812, "bond_order": 0.63, "charge": -1.07, "hydrogen_bonds_accepted": 1}, {"atoms": "Si2–N1", "group": "NH₃", "length_ang": 2.056, "bond_order": 0.4, "charge": -0.77, "hydrogen_bonds_accepted": 0, "angle_from_the_leaving_atom": 87}, {"atoms": "Si2–N3", "group": "NH(Si)", "length_ang": 1.756, "bond_order": 0.74, "charge": -1.15, "hydrogen_bonds_accepted": 1, "angle_from_the_leaving_atom": 118}, {"atoms": "Si2–N5", "group": "NH(Si)", "length_ang": 1.736, "bond_order": 0.78, "charge": -1.17, "hydrogen_bonds_accepted": 0, "angle_from_the_leaving_atom": 119}, {"atoms": "Si2–O10", "group": "OH", "length_ang": 1.752, "bond_order": 0.56, "charge": -0.87, "hydrogen_bonds_accepted": 1, "angle_from_the_leaving_atom": 88}], "other_changing_bonds": [{"atoms": "N7–H31", "length_ang": 1.382, "bond_order": 0.35}, {"atoms": "O11–H31", "length_ang": 1.155, "bond_order": 0.49}]}, "intermediate 4", "saddle 3", "the products' complex"], "barrier_at_25_C_kJ_per_mol": {"ωB97M-V": 32.9, "PBE0-D3(BJ)": 37.5, "r²SCAN-D4": 34.6, "LC-ωPBE-D3(BJ)": 30.6, "ωB97M-V in C-PCM": 45.5}}, "net_reaction": {"about": "That bond's reaction with the neutral reagent, between separate molecules in the continuum with no explicit water, each at 1 mol/L but for water, which is pure. Against eight measured equilibria, ωB97M-V's net reactions are 28 kJ/mol (109%) too favourable for the four in which HF replaces a borate's OH, and 6 (47%) off on average for the rest.", "smiles": "N[Si](N[SiH3])(N[SiH3])N[SiH3] + O >> N[SiH3] + N[Si](O)(N[SiH3])N[SiH3]", "free_energy_at_25_C_kJ_per_mol": {"ωB97M-V": -39.2, "PBE0-D3(BJ)": -34.1, "r²SCAN-D4": -42.6, "LC-ωPBE-D3(BJ)": -31.7, "CCSD(T)": -39.2, "ωB97M-V in C-PCM": -44.3}, "energy_without_thermal_terms_by_ωB97M-V_kJ_per_mol": -21.9}, "other_saddles_or_held_points": {"about": "These are the structures' own B3LYP-D4 energies, with no thermal terms, above the reactants' complex. None is on the paths above.", "list": [{"between": ["intermediate 3", "intermediate 1"], "is_a_saddle": true, "energy_kJ_per_mol": 52.7, "changing_bonds_ang": ["N–H 1.67", "O–H 1.03", "O–H 1.17", "O–H 1.57", "O–H 1.02", "O–H 1.26"]}, {"between": ["intermediate 4", "intermediate 1"], "is_a_saddle": true, "energy_kJ_per_mol": 53.1, "changing_bonds_ang": ["N–H 1.68", "O–H 1.57", "O–H 1.03", "O–H 1.17", "O–H 1.27", "O–H 1.02"]}]}, "starts_in_the_search": 10951, "series": ["Si(NH₂)–NHSiH₃, with NH₂ or NHSiH₃ on the centre, in which what changes is the number of NHSiH₃ groups on the centre", "Si(NHSiH₃)₂(NH₂)–NHSiH₃ with each etchant"], "structures_ang": {"the separate cluster": ["N -1.683 1.967 0.838", "Si -0.598 0.756 0.290", "N 0.693 1.296 -0.725", "Si 1.184 0.576 -2.216", "N 0.126 0.011 1.661", "Si 1.791 -0.418 1.836", "N -1.451 -0.433 -0.621", "Si -1.485 -2.130 -0.303", "H -1.323 2.717 1.427", "H -2.371 2.342 0.186", "H 1.184 2.150 -0.459", "H 2.419 1.266 -2.667", "H 1.474 -0.873 -2.068", "H 0.166 0.707 -3.294", "H -0.473 -0.176 2.466", "H 2.691 0.764 1.925", "H 2.274 -1.250 0.705", "H 1.926 -1.196 3.094", "H -2.026 -0.116 -1.403", "H -2.265 -2.776 -1.390", "H -2.129 -2.464 0.996", "H -0.123 -2.722 -0.276"], "the reactants' complex": ["N 1.434 1.238 0.872", "Si -0.320 0.673 0.708", "N -0.283 -1.020 0.694", "Si 0.023 -2.140 1.980", "N -1.083 1.333 2.078", "Si -2.570 0.843 2.833", "N -0.881 1.342 -0.743", "Si -2.047 2.614 -0.916", "O 2.745 0.069 -1.334", "O 0.626 0.209 -3.075", "O -0.150 -2.210 -2.067", "O 2.426 -2.620 -1.190", "H 1.529 2.261 0.853", "H 1.882 0.917 1.740", "H -0.408 -1.448 -0.233", "H 1.102 -3.089 1.603", "H 0.440 -1.362 3.170", "H -1.185 -2.935 2.322", "H -0.645 2.162 2.487", "H -3.483 2.003 2.979", "H -2.338 0.264 4.181", "H -3.190 -0.185 1.965", "H -0.473 0.995 -1.621", "H -2.275 2.809 -2.368", "H -3.332 2.267 -0.258", "H -1.579 3.893 -0.323", "H -0.606 -2.807 -2.680", "H 2.738 -0.920 -1.231", "H 1.485 -2.609 -1.492", "H 0.832 0.393 -4.004", "H 0.039 -1.385 -2.577", "H 2.008 0.861 0.077", "H 3.657 0.311 -1.554", "H 1.485 0.247 -2.588", "H 2.397 -2.974 -0.288"], "held point 1": ["N -1.989 -2.396 1.306", "Si -0.758 -1.046 0.925", "N 0.416 -1.912 0.034", "Si 2.166 -1.910 0.074", "N -0.151 -0.449 2.385", "Si -0.838 0.639 3.557", "N -1.756 0.073 0.127", "Si -1.623 1.788 -0.133", "O 1.130 1.241 -3.959", "O 1.688 1.163 0.231", "O -0.173 -0.894 -2.818", "O 2.131 2.796 -1.953", "H -2.775 -2.051 1.874", "H -2.407 -2.819 0.464", "H 0.052 -2.760 -0.409", "H 2.764 -1.157 -1.052", "H 2.650 -1.375 1.364", "H 2.586 -3.329 -0.055", "H 0.753 -0.840 2.662", "H -2.238 0.910 3.161", "H -0.808 0.007 4.900", "H -0.084 1.914 3.630", "H -2.497 -0.353 -0.438", "H -2.998 2.339 -0.222", "H -0.916 2.399 1.013", "H -0.908 2.132 -1.386", "H -1.127 -0.724 -2.792", "H 0.645 0.486 -3.544", "H 1.783 2.256 -2.707", "H 1.388 1.725 0.959", "H 0.063 -1.089 -1.890", "H -1.560 -3.167 1.834", "H 0.463 1.710 -4.483", "H 1.854 1.781 -0.519", "H 3.075 2.911 -2.140"], "intermediate 1": ["N -1.726 -2.082 0.577", "Si -0.379 -0.654 0.242", "N -1.633 0.388 -0.329", "Si -1.681 2.114 -0.465", "N 0.053 -0.563 1.920", "Si -0.885 0.018 3.245", "N 0.520 -1.747 -0.782", "Si 2.263 -1.866 -0.838", "O 1.916 2.371 1.551", "O 0.945 0.664 -0.179", "O -0.062 -0.727 -3.469", "O 1.419 1.415 -2.635", "H -2.480 -1.780 1.202", "H -2.184 -2.426 -0.275", "H -2.549 -0.038 -0.465", "H -1.055 2.775 0.708", "H -1.009 2.639 -1.681", "H -3.112 2.502 -0.529", "H 1.060 -0.538 2.092", "H -2.302 -0.370 3.027", "H -0.395 -0.583 4.511", "H -0.846 1.498 3.411", "H 0.089 -2.662 -0.922", "H 2.578 -3.261 -1.235", "H 2.862 -0.948 -1.832", "H 2.885 -1.592 0.482", "H -1.005 -0.514 -3.539", "H 2.474 1.944 2.221", "H 0.975 2.256 -2.824", "H 1.315 1.303 0.505", "H 0.040 -1.129 -2.575", "H -1.292 -2.895 1.025", "H 1.187 2.769 2.054", "H 1.144 0.995 -1.115", "H 0.869 0.724 -3.084"], "saddle 1": ["N -1.946 -1.958 0.613", "Si -0.551 -0.488 0.654", "N -1.545 0.437 -0.426", "Si -1.773 2.150 -0.483", "N -0.751 -0.379 2.380", "Si -0.385 0.841 3.546", "N 0.602 -1.642 -0.001", "Si 2.331 -1.594 0.205", "O 0.866 1.100 -3.441", "O 0.694 0.861 0.641", "O 0.119 -1.420 -2.849", "O 1.823 1.931 -1.205", "H -2.853 -1.619 0.947", "H -2.105 -2.326 -0.331", "H -2.273 -0.070 -0.927", "H -0.770 2.870 -1.307", "H -3.108 2.397 -1.090", "H -1.746 2.759 0.871", "H -1.290 -1.137 2.799", "H -1.293 2.018 3.502", "H -0.478 0.232 4.896", "H 0.996 1.360 3.343", "H 0.274 -2.608 -0.031", "H 2.834 -2.968 -0.045", "H 2.980 -0.672 -0.758", "H 2.738 -1.180 1.573", "H 0.681 -2.086 -3.272", "H 0.563 0.166 -3.275", "H 1.261 1.387 -0.316", "H 2.758 1.666 -1.187", "H 0.309 -1.499 -1.882", "H -1.705 -2.767 1.196", "H 0.066 1.597 -3.671", "H 1.230 1.032 1.432", "H 1.444 1.609 -2.102"], "intermediate 2": ["N -1.391 -2.139 1.023", "Si -0.330 -0.371 0.737", "N -1.711 0.172 -0.219", "Si -2.043 1.871 -0.433", "N -0.308 -0.199 2.463", "Si 0.411 1.091 3.360", "N 0.918 -1.386 -0.072", "Si 2.594 -1.254 0.457", "O -1.526 -0.803 -2.914", "O 0.574 1.085 0.537", "O 1.002 -0.656 -2.586", "O 1.594 1.834 -2.078", "H -2.278 -1.986 1.515", "H -1.629 -2.609 0.144", "H -2.572 -0.368 -0.119", "H -1.125 2.492 -1.416", "H -3.424 1.959 -0.981", "H -2.004 2.666 0.820", "H -0.778 -0.893 3.039", "H -0.175 2.426 3.077", "H 0.153 0.791 4.796", "H 1.882 1.205 3.192", "H 0.671 -2.374 -0.173", "H 2.723 -1.091 1.923", "H 3.270 -2.511 0.050", "H 3.255 -0.114 -0.217", "H 1.247 0.322 -2.525", "H 0.018 -0.700 -2.875", "H 1.040 2.526 -2.473", "H 2.512 2.119 -2.216", "H 0.978 -0.980 -1.571", "H -0.867 -2.819 1.582", "H -1.947 -0.166 -3.512", "H 0.938 1.312 -0.336", "H -1.671 -0.450 -1.997"], "saddle 2": ["N -1.673 -2.066 1.371", "Si -0.370 -0.509 0.949", "N -1.553 0.026 -0.269", "Si -1.883 1.721 -0.565", "N -0.566 -0.010 2.609", "Si 0.012 1.400 3.419", "N 0.788 -1.730 0.505", "Si 2.371 -1.521 -0.149", "O -0.693 -1.001 -2.612", "O 0.673 0.839 0.506", "O 0.844 0.541 -3.661", "O 1.768 1.967 -1.700", "H -2.582 -1.739 1.712", "H -1.863 -2.650 0.550", "H -2.431 -0.496 -0.262", "H -0.948 2.297 -1.555", "H -3.254 1.785 -1.135", "H -1.852 2.549 0.664", "H -1.105 -0.619 3.222", "H -0.683 2.656 3.032", "H -0.184 1.197 4.878", "H 1.462 1.622 3.164", "H 0.541 -2.707 0.646", "H 3.009 -2.864 -0.179", "H 2.386 -0.987 -1.535", "H 3.227 -0.624 0.672", "H 1.251 1.109 -2.920", "H 0.060 -0.251 -3.138", "H 1.348 1.548 -0.901", "H 2.721 1.836 -1.583", "H 1.576 0.042 -4.060", "H -1.305 -2.696 2.091", "H -1.485 -1.100 -3.167", "H 1.399 1.041 1.113", "H -1.006 -0.605 -1.716"], "intermediate 3": ["N -0.074 0.783 -1.613", "Si 0.345 -0.237 0.016", "N 0.661 -1.433 1.635", "Si 0.700 -3.209 1.272", "N 1.971 -0.472 -0.531", "Si 3.460 -0.778 0.297", "N 0.027 1.137 1.058", "Si 0.824 2.690 1.004", "O -2.693 -1.133 -2.283", "O -2.819 1.719 0.927", "O -0.879 -1.305 -0.284", "O -2.964 1.532 -1.766", "H 0.552 1.576 -1.782", "H 0.004 0.187 -2.444", "H -0.146 -1.273 2.251", "H 1.620 -3.825 2.255", "H 1.201 -3.420 -0.096", "H -0.669 -3.724 1.456", "H 2.122 -0.291 -1.524", "H 3.488 -0.044 1.588", "H 3.648 -2.217 0.628", "H 4.578 -0.337 -0.569", "H -3.046 1.655 -0.785", "H 0.735 3.234 -0.371", "H 0.132 3.598 1.950", "H 2.260 2.620 1.380", "H -1.858 1.500 0.977", "H -0.122 0.872 2.035", "H -2.338 -1.257 -3.177", "H 1.461 -1.136 2.207", "H -3.265 0.990 1.384", "H -1.486 -1.227 -1.063", "H -1.035 1.161 -1.633", "H -2.908 -0.171 -2.221", "H -3.486 2.235 -2.179"], "intermediate 4": ["N -0.724 -2.329 -0.118", "Si 0.366 -0.664 -0.166", "N 1.849 -1.542 -0.220", "Si 2.254 -3.215 -0.443", "N -0.358 -0.177 -1.671", "Si 0.392 -0.222 -3.228", "N 1.395 1.091 -0.097", "Si 0.426 2.548 -0.555", "O -0.416 -0.270 1.240", "O 0.137 1.970 2.575", "O -2.504 2.636 2.721", "O -3.103 0.362 1.279", "H -0.631 -2.926 -0.946", "H -1.716 -2.070 -0.077", "H 2.690 -0.976 -0.118", "H 1.866 -4.054 0.722", "H 3.721 -3.296 -0.634", "H 1.560 -3.778 -1.630", "H -1.378 -0.231 -1.701", "H 0.506 -1.593 -3.798", "H -0.400 0.601 -4.175", "H 1.764 0.328 -3.108", "H 2.196 1.027 -0.737", "H -0.971 2.374 -0.127", "H 1.042 3.715 0.114", "H 0.541 2.703 -2.018", "H -0.790 2.297 2.707", "H -3.592 -0.294 1.799", "H -2.820 1.860 2.196", "H -0.149 0.533 1.765", "H -2.728 3.412 2.185", "H -0.564 -2.915 0.709", "H -2.175 0.030 1.253", "H 0.502 1.845 3.464", "H 1.812 1.221 0.833"], "saddle 3": ["N -0.894 -2.475 -0.081", "Si 0.163 -0.903 -0.168", "N 1.717 -1.603 -0.202", "Si 2.346 -3.179 -0.583", "N -0.367 -0.285 -1.666", "Si 0.503 -0.336 -3.166", "N 1.547 1.293 -0.015", "Si 0.554 2.646 -0.530", "O -0.510 -0.309 1.192", "O 0.099 1.860 2.574", "O -2.494 2.690 2.714", "O -3.195 0.447 1.276", "H -0.799 -3.090 -0.897", "H -1.890 -2.223 -0.036", "H 2.460 -0.934 0.003", "H 2.815 -3.902 0.626", "H 3.491 -3.039 -1.514", "H 1.271 -3.971 -1.224", "H -1.322 0.072 -1.714", "H 0.779 -1.731 -3.599", "H -0.330 0.336 -4.190", "H 1.811 0.356 -3.054", "H 2.369 1.166 -0.610", "H -0.857 2.434 -0.144", "H 1.014 3.931 0.059", "H 0.659 2.737 -2.004", "H -0.810 2.237 2.696", "H -3.716 -0.188 1.791", "H -2.850 1.934 2.185", "H -0.187 0.500 1.683", "H -2.670 3.479 2.180", "H -0.713 -3.048 0.753", "H -2.287 0.070 1.248", "H 0.419 1.657 3.466", "H 1.877 1.373 0.950"], "the products' complex": ["N 2.145 -2.176 -0.865", "Si 0.607 -1.303 0.015", "N -0.927 -0.308 0.779", "Si -2.423 -0.251 -0.242", "N -0.093 -2.840 0.385", "Si -1.206 -3.380 1.597", "N 0.835 2.486 -1.428", "Si 0.005 3.403 -2.653", "O 1.088 1.171 3.008", "O 0.215 -0.508 -1.406", "O 1.699 -0.608 1.035", "O -0.274 2.537 1.093", "H 2.670 -2.757 -0.203", "H 2.810 -1.483 -1.225", "H -1.139 -0.594 1.742", "H -3.566 -0.120 0.690", "H -2.320 0.945 -1.095", "H -2.543 -1.491 -1.026", "H 0.326 -3.629 -0.108", "H -2.592 -2.903 1.338", "H -1.194 -4.860 1.603", "H -0.834 -2.864 2.942", "H 0.719 1.467 -1.488", "H 0.469 3.137 -4.043", "H -1.436 3.064 -2.573", "H 0.207 4.844 -2.365", "H -0.634 0.684 0.895", "H 0.631 1.824 2.427", "H 0.121 2.635 0.176", "H 0.620 -0.782 -2.240", "H 1.830 2.692 -1.316", "H 1.436 0.006 1.764", "H -1.043 3.125 1.126", "H 1.899 -2.782 -1.656", "H 1.891 1.618 3.316"], "saddle 4": ["N -1.410 -2.042 0.902", "Si -0.340 -0.302 0.668", "N -1.717 0.303 -0.238", "Si -1.981 1.980 -0.637", "N -0.279 -0.189 2.399", "Si 0.527 0.944 3.429", "N 0.892 -1.306 -0.203", "Si 2.594 -1.194 0.305", "O -1.660 -0.895 -2.916", "O 0.669 1.096 0.359", "O 0.932 -0.664 -2.657", "O 1.621 1.800 -2.097", "H -2.289 -1.895 1.409", "H -1.667 -2.473 0.008", "H -2.600 -0.183 -0.071", "H -1.665 2.904 0.483", "H -1.185 2.397 -1.814", "H -3.422 2.118 -0.967", "H -0.807 -0.881 2.928", "H 0.376 2.331 2.914", "H -0.096 0.857 4.773", "H 1.985 0.697 3.576", "H 0.638 -2.295 -0.267", "H 3.202 -2.511 -0.001", "H 3.283 -0.145 -0.475", "H 2.718 -0.917 1.750", "H 1.199 0.309 -2.622", "H -0.034 -0.708 -2.937", "H 1.329 1.628 -1.165", "H 2.587 1.873 -2.053", "H 0.904 -0.963 -1.541", "H -0.893 -2.754 1.429", "H -2.153 -0.325 -3.526", "H 0.519 1.898 0.879", "H -1.777 -0.492 -2.023"]}, "run_times": ["search by a learned potential (OrbMol-v2) plus a model of solvation (35 atoms): 972 s on 32 vCPUs (AMD EPYC).", "convergence of saddles, with the descents to their ends, by B3LYP-D4 in C-PCM water, in PySCF, 7 runs (35 atoms): 732 to 1,236 s each on 16 vCPUs (AMD EPYC, Intel Xeon).", "relaxation of the lowest candidates by B3LYP-D4 in C-PCM water, in PySCF, 6 runs (35 atoms): 517 to 766 s each on 16 vCPUs (AMD EPYC, Intel Xeon).", "vibrations by B3LYP-D4 in C-PCM water, in PySCF, 11 runs (35 atoms): 894 to 1,458 s each on 32 vCPUs (AMD EPYC, Intel Xeon).", "def2-TZVPD single points in PySCF, in four functionals in SMD water, and in ωB97M-V also in C-PCM and a vacuum, 13 runs (35 atoms): 639 to 1,203 s each on 8 vCPUs (AMD EPYC, Intel Xeon).", "search by a learned potential (OrbMol-v2) plus a model of solvation, 4 runs (13 to 22 atoms): 116 to 445 s each on 16 vCPUs (AMD EPYC, Intel Xeon).", "relaxation of the lowest candidates by B3LYP-D4 in C-PCM water, in PySCF, 2 runs (18 to 22 atoms): 179 to 413 s each on 8 vCPUs (AMD EPYC).", "vibrations by B3LYP-D4 in C-PCM water, in PySCF, 2 runs (18 to 22 atoms): 224 to 444 s each on 16 vCPUs (AMD EPYC).", "relaxation of the lowest candidates by B3LYP-D4 in C-PCM water, in PySCF, 3 runs (3 to 13 atoms): 17 to 107 s each on 4 vCPUs (AMD EPYC).", "vibrations by B3LYP-D4 in C-PCM water, in PySCF, 3 runs (3 to 13 atoms): 7 to 149 s each on 4 vCPUs (AMD EPYC, Intel Xeon).", "search by a learned potential (OrbMol-v2) plus a model of solvation, 2 runs (3 to 7 atoms): 10 to 22 s each on 4 vCPUs (AMD EPYC).", "def2-TZVPD single points in PySCF, in four functionals in SMD water, and in ωB97M-V also in C-PCM and a vacuum, 5 runs (3 to 22 atoms): 18 to 417 s each on 4 vCPUs (AMD EPYC)."]}